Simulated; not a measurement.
{"formula": "CdO", "space_group": "Fm-3m", "property": "surface energy and work function", "of": {"face": "(1 1 1)", "termination": "half a plane of O, with Cd at 1.36 Å beneath it as cut"}, "method": {"name": "r²SCAN on a slab", "program": "dft", "known_error": "In our r²SCAN tests, work functions were 0.2 eV too low on average and up to 0.7 (37 faces of 16 crystals), and five elements' mean surface energies within 21% of measurement; compounds' are untested."}, "notes": ["The surface stress is rough: in our test on one face of a metal, it went from 0.8 to 1.9 N/m with the mesh and the thickness.", "The cut leaves half of one plane on each side, and a face that ends in a whole plane can have very different values.", "The cut breaks 31.3 Cd–O (2.35 Å) bonds per nm², for the two new faces together.", "The slab is bare and stoichiometric. A learned potential (PET-OMat) chose its cut and starting positions, from which r²SCAN relaxed it. A reconstruction may have been missed, and no other thickness was tried.", "The remaining notes are on the crystal's structure and ground state.", "The gap of an oxide of Zn, Cd, In or tetravalent Sn in r²SCAN is often half the real one."], "caution": "The crystal's structure or ground state is in some doubt; see the notes after the results.", "values": {"surface_energy_J_per_m2": 1.51, "work_function_eV": 6.35, "tensile_surface_stress_averaged_over_directions_N_per_m": -0.8, "outer_atoms_move_out_from_slab_middle_A": {"O": -0.29}}, "measured": ["Measured on CdO (Fm-3m): mean surface energy 0.5 J/m² (rough surface enthalpy from heat of dissolution of powder, heat of solution calorimetry)."], "structure": {"cell": {"a": 4.706}, "sites": [["Cd", "4a", 0, 0, 0], ["O", "4b", 0.5, 0.5, 0.5]], "relaxed_in": "r²SCAN", "starting_structure": "a measured one from the Crystallography Open Database", "slab": {"atoms": 24, "thickness_A": 16.3, "surface_cell": {"a": 3.33, "b": 5.76, "gamma": 90.0}}}, "ground_state": {"method": "r²SCAN", "program": "dft", "energy_above_hull_meV_per_atom": 0, "magnetic_order": "none"}, "notes_on_the_results": {"notes": ["The slab has a gap of 0.12 eV, at whose middle the Fermi level is taken.", "The remaining notes are on the crystal's structure and ground state.", "Learned potentials relaxed some other structures of this formula and put them higher, and DFT didn't calculate them, so one may still be lower."]}, "run_times": {"this_property": ["The learned potential PET-OMat, screening and relaxations of candidate slabs, 3 runs (at most 112 atoms): from 25 s (1 face) to 49 s (7 faces) on 16 vCPUs, summing to 1.8 min.", "r²SCAN relaxation in a fixed cell, 3 runs (cell with vacuum): from 10 s (14 atoms, 121 k-points, 3 steps) to 2.9 min (44 atoms, 42 k-points, 4 steps) on 16 vCPUs (AMD EPYC), summing to 3.9 min.", "r²SCAN single point, 3 runs: from 12 s (2 atoms, 8,092 k-points) to 30 s (4 atoms, 4,080 k-points) on 4 vCPUs (AMD EPYC), summing to 61 s.", "r²SCAN single point, 3 runs: from 23 s (24 atoms, 170 k-points, cell with vacuum) to 1.7 min (44 atoms, 90 k-points, cell with vacuum) on 16 vCPUs (AMD EPYC), summing to 2.7 min.", "r²SCAN single point with band energies, 3 runs (cell with vacuum): from 19 s (14 atoms, 289 k-points, bands at 28 k-points) to 2.6 min (44 atoms, 90 k-points, bands at 29 k-points) on 16 vCPUs (AMD EPYC), summing to 4.0 min.", "Together these used 3.4 vCPU-hours.", "These runs were for 3 cuts of its faces together."]}}